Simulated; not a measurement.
{"formula": "SrPdRhO6", "space_group": "P312", "property": "band gap", "method": {"name": "HSE06, without phonons or spin–orbit coupling", "program": "dft", "known_error": "In our one test on a magnet of a 4d or 5d metal HSE06's gap was about 2 eV wider than the measured one, and in 44 magnetic insulators of 3d metals it missed by 0.7 eV on average."}, "notes": ["Whether the gap is direct is judged in the zone of the magnetic cell, which is twice as large as the crystal's primitive cell and folds its bands.", "The remaining notes are on the crystal's structure and ground state.", "r²SCAN can choose the wrong magnetic order, or give one to a crystal that really has none."], "caution": "Some of these results are doubtful; see the notes after them.", "values": {"band_gap_eV": 1.05, "gap_type": "indirect", "least_direct_gap_eV": 1.26}, "structure": {"cell": {"a": 5.173, "c": 5.366}, "sites": [["Sr", "1a", 0, 0, 0], ["Pd", "1d", "1/3", "2/3", 0.5], ["Rh", "1f", "2/3", "1/3", 0.5], ["O", "6l", 0.3755, 0.0073, 0.6998]], "relaxed_in": "r²SCAN", "starting_structure": "a calculated one from the Alexandria database"}, "ground_state": {"method": "r²SCAN", "program": "dft", "energy_above_hull_meV_per_atom": 72, "band_gap_eV": 0.33, "magnetic_order": "antiferromagnetic"}, "notes_on_the_results": {"notes": ["HSE06 can hold up moments and open a false gap in a compound of a 4d or 5d metal that is really a metal, as many ruthenates and molybdates are.", "The remaining notes are on the crystal's structure and ground state.", "The ground state leaves out spin–orbit coupling, which is strong on Rh, and can change or remove the moments, and with them the order and any gap."]}, "run_times": {"this_property": ["HSE06 single point with band energies (18 atoms, 32 k-points, bands at 4 k-points, spin-polarised): 2.8 min on 16 vCPUs (Intel Xeon)."]}}